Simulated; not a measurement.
{"formula": "BaPd2Bi2", "space_group": "P2_1/m", "property": "surface energy and work function", "of": {"face": "(1 0 0)", "termination": "Bi, with BaPdBi at 0.20 Å beneath it as cut"}, "method": {"name": "r²SCAN+rVV10 on a slab", "program": "dft", "known_error": "In our r²SCAN tests, work functions were 0.2 eV too low on average and up to 0.7 (37 faces of 16 crystals), and five elements' mean surface energies within 21% of measurement; compounds' are untested."}, "notes": ["The surface stress is rough: in our test on one face of a metal, it went from 0.8 to 1.9 N/m with the mesh and the thickness.", "The slab is bare and stoichiometric. A learned potential (PET-OMat) chose its cut and starting positions, from which r²SCAN+rVV10 relaxed it. A reconstruction may have been missed, and no other thickness was tried.", "The values leave out spin–orbit coupling."], "caution": "The crystal's structure or ground state is in some doubt; see the notes after the results.", "structure": {"cell": {"a": 4.945, "b": 4.861, "c": 10.833, "beta": 91.46}, "sites": [["Ba", "2e", 0.2395, 0.25, 0.2417], ["Pd", "2e", 0.2513, 0.25, 0.6252], ["Pd", "2e", 0.8065, 0.25, 0.0006], ["Bi", "2e", 0.2881, 0.25, 0.8807], ["Bi", "2e", 0.7469, 0.25, 0.5016]], "relaxed_in": "r²SCAN+rVV10", "starting_structure": "a calculated one from the Materials Project", "slab": {"atoms": 30, "thickness_A": 14.8, "surface_cell": {"a": 4.86, "b": 10.83, "gamma": 90.0}}}, "values": {"surface_energy_J_per_m2": 0.79, "work_function_eV": 3.81, "tensile_surface_stress_averaged_over_directions_N_per_m": 1.3, "outer_atoms_move_out_from_slab_middle_A": {"Bi": 0.03}}, "ground_state": {"method": "r²SCAN+rVV10", "program": "dft", "energy_above_hull_meV_per_atom": 0, "magnetic_order": "none"}, "notes_on_the_results": {"notes": ["The cut breaks 11.4 Ba–Bi (3.64 to 3.72 Å), 11.4 Ba–Pd (3.76 to 3.88 Å) and 7.6 Pd–Bi (2.82 to 2.84 Å) bonds per nm², for the two new faces together.", "Another cut of this face gives 0.87 J/m².", "The remaining notes are on the crystal's structure and ground state.", "Only estimates put some other structures of this formula higher, so one may still be lower. They rest partly on a stored DFT result in the DFT code's r²SCAN, shifted by a fit to the scale of the DFT code's r²SCAN+rVV10, and partly on a structure that a learned potential relaxed, and DFT didn't."]}, "run_times": {"this_property": ["The learned potential PET-OMat, first guess at the structure, which DFT may not use (10 atoms): 8 s on 4 vCPUs (Intel Xeon).", "The learned potential PET-OMat, screening and relaxations of candidate slabs, 3 runs (at most 112 atoms): from 27 s (1 face) to 3.5 min (15 faces) on 16 vCPUs (Intel Xeon), summing to 4.6 min.", "r²SCAN+rVV10 relaxation in a fixed cell, 5 runs (cell with vacuum): from 26 s (10 atoms, 64 k-points, 4 steps) to 62 s (30 atoms, 32 k-points, 5 steps) on 16 vCPUs (AMD EPYC), summing to 4.0 min.", "r²SCAN+rVV10 single point, 9 runs: from 22 s (10 atoms, 792 k-points) to 65 s (30 atoms, 60 k-points, cell with vacuum) on 16 vCPUs (AMD EPYC), summing to 6.3 min.", "Together these used 4.0 vCPU-hours.", "These runs were for 5 cuts of its faces together."]}}